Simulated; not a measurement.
{"formula": "SiC", "space_group": "F-43m", "property": "point defect", "of": {"defect": "Hf on Si's site"}, "method": {"name": "r²SCAN supercell at one k-point, searched from several starting structures in PBEsol, corrected for its size, and set against HSE06's band edges, with the energies of the states that are stable or nearly so from a larger supercell of 144 atoms", "program": "VASP 6.6.1, with our DFT code for the band edges and the permittivity, and pydefect 0.10.1 for the correction", "known_error": "Twenty-nine levels of Ti to Cu, nearly all in tetrahedral semiconductors, were 0.2 eV from measured ones on average, but both in gaps of over 3.5 eV were 0.8 too high; formation energies were 0.5 eV off for Schottky and Frenkel pairs, nearly all in halides, and a like calculation of neutral oxygen vacancies was 0.8 eV off; those tests had no larger supercell and no 4d or 5d guest."}, "notes": ["Where Hf has a partly filled d or f shell, its levels are less sure, since r²SCAN misplaces such a shell.", "An electron that might trap itself beside it wasn't sought. Only the nearest neighbours are listed, so longer bonds may be left out.", "Spin–orbit coupling is left out, though it is strong in the 5d shell of Hf, so any level or spin that involves that shell is less sure.", "The remaining notes are on the crystal's structure and ground state.", "The gap in r²SCAN is typically 20 to 30% too narrow, by our tests."], "values": {"host_band_gap_eV": 2.23, "stable_charges": [0], "transition_levels": [], "formation_energy_with_fermi_level_at_valence_band_top_eV": {"0": 3.27}, "formation_energy_with_fermi_level_in_mid_gap_eV": 3.27, "growth_for_these_energies": {"favours_the_defect": "most", "chemical_potentials_from_elements_at_0_K_eV": {"Hf": -1.64, "Si": -0.07}, "in_equilibrium_with": ["solid HfC from the Materials Project"]}}, "structure": {"cell": {"a": 4.356}, "sites": [["Si", "4a", 0, 0, 0], ["C", "4c", 0.25, 0.25, 0.25]], "relaxed_in": "r²SCAN", "starting_structure": "a measured one from the Crystallography Open Database"}, "ground_state": {"method": "r²SCAN", "program": "our DFT code", "energy_above_hull_meV_per_atom": 0, "magnetic_order": "none"}, "notes_on_the_results": {"notes": ["Charges from +2 to −2 were calculated, in a supercell of 72 atoms whose images lie 9.7 Å apart. There, at one mean-value k-point, away from Γ, VASP relaxed 14 defect structures with PBEsol, and then, with r²SCAN, the best at each charge that the defect held. A relaxation stops, often at its first step in the second functional, once it is predicted to gain under 4 meV more in the first or 8 meV in the second, and that gain is counted. One that runs out of steps may have up to 50 meV left. The size correction (after Kumagai and Oba) uses a static permittivity of 9.8.", "Aligned by the mean electrostatic potential, HSE06's valence-band top lies 0.50 eV below r²SCAN's, and its conduction-band bottom 0.01 eV above r²SCAN's, whose gap is 1.72 eV with the supercell's settings. Unless it is said below, a deep level stays put while those edges move, so its depth changes by that edge's shift.", "With r²SCAN, VASP also relaxed the states that are stable or nearly so in a larger supercell, of 144 atoms whose images lie 12.7 Å apart, and corrected them likewise. That changed their energies by +0.02 eV at 0. The results include those changes, while the structures and any other state's energy are the first cell's. Counting from the valence-band top, the first cell alone gave no level in the gap.", "The defect is neutral at every Fermi level, with no level in the gap.", "At a charge of 0, it has 4 C at 2.09 Å, where Si had 4 C at 1.89 Å.", "The functionals r²SCAN, HSE06 and DD-RSH-CAM agree that this defect stays neutral, with no donor or acceptor level. These results aren't independent: each hybrid starts from r²SCAN's structures and spins and tries no other charge, and r²SCAN takes HSE06's band edges.", "Across a series of dopants on Si's site in this crystal, r²SCAN, HSE06 and DD-RSH-CAM mostly agree on the trend of the levels that all three give as values. Among 16 dopants, 63 pairs of those levels have the same charges and lie at least 5% of the gap apart in some functional, and all three put 58 of these pairs in the same order. That leaves out any level that one of them doesn't settle, on which they may agree less. On whether a dopant can turn positive, negative, both or neither anywhere in the gap, they agree for 14 of the 20 whose stable charges all three give."]}, "run_times": {"this_property": ["Our DFT code, r²SCAN single point (2 atoms, 432 k-points): 3 s on 4 vCPUs (AMD EPYC).", "Our DFT code, HSE06 single point with band energies (2 atoms, 432 k-points, bands at 1 k-point): 4 s on 16 vCPUs (AMD EPYC).", "Our DFT code, r²SCAN single point with band energies (2 atoms, 10×10×10 k-mesh, bands at 4 k-points): 3 s on 4 vCPUs (AMD EPYC).", "Our DFT code, r²SCAN DFPT Γ-point phonons, permittivity and Born charges with their ground state (2 atoms, 432 k-points, further k-points of its own for the field's response): 5 s on 4 vCPUs (AMD EPYC).", "pydefect, finite-size charge corrections, 13 runs: 2 s each on 4 vCPUs, summing to 26 s.", "Its runs, timed or not, include those on the perfect crystal, and any on an element, but not those behind its hull of competing phases."]}}